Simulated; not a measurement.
{"formula": "W2Ru5AlB2", "space_group": "P4/mbm", "property": "optical response and colour of a metal", "method": {"name": "r²SCAN", "program": "dft", "known_error": "In our tests on 21 metals, its reflectance near 633 nm missed the measured one by 4 percentage points in the median, but by 19 to 28 in copper, TiN and AuAl₂, and in an earlier test by 38 in VN."}, "notes": ["The spectrum is that of independent particles, without local fields or spin–orbit coupling. The free electrons' damping isn't calculated, but taken as 0.1 eV. The transitions between bands are smeared by 0.1 eV, and their lifetimes, which would smooth peaks and dips, are left out.", "A reflectance is a flat surface's at normal incidence, and the colour is that of its mirror reflection in daylight. They and ε are means over polarisations. The film is free-standing and has that mean ε, and the sunlight is AM1.5G. The sphere is far smaller than the wavelength, and a value for a range is a mean over photon energy.", "The lowest plasmon is taken as the first energy at which ε₁ rises through zero with an ε₂ under 2, or under 5 if that zero is sharp. The strongest peak of energy loss can lie far higher. Over 8 eV ε₁ often grazes zero, so the plasmon can be many eV wide, and another zero could have counted. Its energy hasn't been tested against measurement."], "caution": "Some of these results are doubtful; see the notes after them.", "values": {"unscreened_plasma_energy_of_free_electrons_eV": 3.3, "least_unscreened_plasma_energy_over_polarisations_eV": 1.52, "polarisation_of_plasmon_and_onset": "along c", "lowest_plasmon_eV": 9.91, "interband_onset_eV": null, "reflectance_percent": {"450 nm": 52, "550 nm": 55, "633 nm": 57, "650 nm": 57}, "permittivity_at_633_nm": {"ε1": 12, "ε2": 29}, "interband_ε2": {"0.5 eV": 33, "0.75 eV": 20, "1 eV": 14, "1.25 eV": 25, "1.5 eV": 31, "2 eV": 28, "3 eV": 23, "5 eV": 16}, "colour_CIELAB": {"L*": 79, "a*": 0, "b*": 2, "C*": 2}, "sunlight_absorbed_by_an_opaque_piece_percent": 45, "daylight_through_a_10_nm_film_percent": 15, "width_of_hyperbolic_range_eV": 0.0, "absorption_of_a_small_sphere_in_water_um2_per_um3": {"400 to 700 nm": 8.5, "700 to 1350 nm": 2.5}, "mean_interband_ε2_from_800_to_2500_nm": 24}, "structure": {"cell": {"a": 9.233, "c": 2.893}, "sites": [["W", "4g", 0.1787, 0.6787, 0], ["Ru", "2c", 0, 0.5, 0.5], ["Ru", "8j", 0.0677, 0.2155, 0.5], ["Al", "2a", 0, 0, 0], ["B", "4g", 0.3748, 0.8748, 0]], "relaxed_in": "r²SCAN", "starting_structure": "a calculated one from the Alexandria database"}, "ground_state": {"method": "r²SCAN", "program": "dft", "energy_above_hull_meV_per_atom": 0, "magnetic_order": "none"}, "notes_on_the_results": {"notes": ["The free electrons' plasma energy is 3.30 eV (1.5 across c and 5.3 along c). The plasmon is given for light polarised along c, where the crystal conducts best. That polarisation's ε₁ first rises through zero at 0.88 eV, but with an ε₂ of 24 that is too damped to count as a plasmon. The lowest zero that is sharp, or has little loss, is the plasmon at 9.91 eV.", "Up to 8 eV, the mean ε₂ of the transitions between bands has a local peak of 33 at 1.7 eV. For light polarised along c, the ε₂ of the transitions between bands is already over 1 at 0.3 eV, the lowest energy that is looked at, so no onset is given. A clear window, in which it stays under 1 just above the plasmon, is looked for only where the plasmon lies under 5 eV.", "At 633 nm, depending on the polarisation, it reflects 55% across c and 59% along c, a contrast of 4 points.", "The absorption of a small sphere of it in water has no strong, clear peak between 0.5 and 5 eV, but rises to 35 μm² per μm³ by 5 eV. The sphere's plasmon needs ε₁ near −3.5 and a small ε₂.", "From 0.3 eV, the lowest energy that is looked at, to 0.87 eV, ε₁ is negative for one polarisation and positive for another, and that is the widest of several such stretches. But to count as hyperbolic it has to be larger in size than ε₂ in both, and no such range is 0.05 eV wide. Within that stretch it comes nearest at 0.30 eV, where ε is 38 + 56i across c and −233 + 96i along c.", "Its free electrons move almost only along one direction. Such a metal often opens a gap by a Peierls distortion, which needs a larger cell or less symmetry than the relaxation allows."]}, "run_times": {"this_property": ["r²SCAN single point with independent-particle optics (20 atoms, 256 k-points, 269 bands, k·p interpolation between the k-points): 5.6 min on 4 vCPUs (AMD EPYC)."]}}